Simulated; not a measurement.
{"subject": "Diffusion of one Cu adatom on Mo(110) with Pd in a quarter of its top layer", "series": ["Adatoms on Mo(110) with Pd in a quarter of its top layer, in which the adatom changes", "Cu adatoms on Mo(110), with a solute in a quarter of its top layer, in which the solute changes"], "substrate": "The cell has Mo₆₀Pd₄ and one adatom, in 10.89 × 10.89 Å at 109°, and is 22.2 Å high. It was cut from the bcc crystal (a = 3.143 Å in r²SCAN+rVV10), with close-packed rows along x, and its lowest 32 atoms are held. The added element's arrangement is a chosen model, p(2×2), and wasn't compared with others, such as mixed, clustered or misfitted ones. The clean slab was relaxed in each semilocal method, also from one random shake, which found nothing lower by over 0.02 eV. No other reconstruction was tried, whatever the real face does.", "method": {"r²SCAN+rVV10": "Plane-wave PAW in the DFT code, with a cutoff of 450 eV (the middle of a smooth one), 3 × 3 k-points centred on Γ, Gaussian smearing of 0.15 eV extrapolated to zero, and a dipole correction. Sites and saddles were run without spin, unless a test of each found a lower magnetic state. Each site and saddle is converged to 0.03 eV/Å on DFT's own forces, and each saddle's DFT curvature along its path is negative or nearly zero, unless a doubt says otherwise. Forces had an SCF tolerance of 1e-6 eV an atom, which is looser than the default. Each energy had the default, and the program's search for lower electronic states.", "PBEsol": "Converged in the same way at its own lattice constant (-0.4%), with a cutoff of 420 eV. Its points began at r²SCAN+rVV10's, and it had no search of its own for other sites or paths.", "RPBE": "Converged in the same way at its own lattice constant (+1.0%), with a cutoff of 420 eV. r²SCAN+rVV10's points didn't give its barriers, so it had a search of its own, from those paths.", "search": "The learned potential PET-MAD-S v1.6.0, corrected to this case's 33 r²SCAN+rVV10 points, proposed the structures. From 14 unlike places it found 2 sites and traced 5 paths between sites, and 5 exchanges with one surface atom, of which DFT followed the lowest if it came within about 0.6 eV of the hops. Every energy here is DFT's, but which sites a saddle joins, and the stability of each point in other directions, rest on that corrected potential.", "left_out": "The energies have no zero-point or thermal part, and no spin–orbit coupling. The cell is neutral, and the surface has no defects but those named."}, "known_errors": ["No measurement on a strained, capped, alloyed or partly covered metal was compared. Against 87 measured barriers on flat faces, mostly of metals, r²SCAN+rVV10's median error is 26% (0.08 eV), more often too high than too low, which misses our mark of 20%. Between cases that share an adatom or a substrate and differ by over 0.1 eV, it has the right order in 169 of 186 pairs, with a mean error of 47% of the mean difference. The measurements have errors too, and those of different laboratories sometimes differ severalfold. On the 67 that all three have, the median errors are 25% in r²SCAN+rVV10, 26% in PBEsol and 19% in RPBE.", "Against 26 measured adsorption energies of metal atoms, nearly all on metals, r²SCAN+rVV10's median error is 26% (0.53 eV; always guessing the measured median gives 15%), and it binds too strongly in 21. That misses our mark of 10%.", "A harder search from other starts, begun on another potential, was made for 24 random cases of this sort. It changed none of 31 barriers by over 0.03 eV, and 2 more had a value in only one of the searches. Rearranged structures are only met by chance, and it met one over 0.1 eV below the usual search's lowest in 1 of those cases. In one its lowest site was 1.6 eV (20%) higher.", "In 15 random cases on flat metals, two more layers with a finer k-mesh and more vacuum changed barriers by a mean of 0.01 eV (2% of their mean size) and at most 0.03 eV, and adsorption energies by a mean of 0.04 eV (1% or less of their mean size) and at most 0.14 eV. In 1 case the larger cell gave no barrier. In one more the two cells' lowest sites were unlike structures, 2.8 eV apart.", "In 11 random cases on flat metals, a wider cell changed barriers by a mean of 0.01 eV (3% of their mean size) and at most 0.07 eV, and adsorption energies by a mean of 0.04 eV (1% of their mean size) and at most 0.11 eV. In one more the two cells' lowest sites were unlike structures, 1.1 eV apart."], "meanings": "An adsorption energy is from the clean slab and the free atom, and is negative where the atom binds. A barrier for hopping is the highest saddle on the lowest route that was found from the adatom's lowest site to a copy of it, less that site's energy. A structure counts as rearranged, and not as a site, if an atom of the slab has left its place, or if the adatom lies over 2 Å below where it would touch the slab from above (by covalent radii). In an exchange the adatom takes a surface atom's place, and that atom becomes the adatom. Its barrier also counts from the lowest site.", "energies_eV": {"barrier for hopping, in the easiest direction": {"r²SCAN+rVV10": 0.437, "PBEsol": 0.444, "RPBE": 0.384}, "barrier for exchange with a surface atom": {"r²SCAN+rVV10": 0.729, "PBEsol": 0.755, "RPBE": 0.577}, "adsorption energy": {"r²SCAN+rVV10": -3.739, "PBEsol": -3.714, "RPBE": -2.892}}, "agreement_between_methods": ["The barrier for hopping spans 0.060 eV among these 3 methods, or 14% of their mean size.", "The adsorption energy spans 0.847 eV among these 3 methods, or 25% of their mean size.", "Of the easiest hop and exchange, the easiest hop is lower in r²SCAN+rVV10, PBEsol and RPBE.", "They agree on the sign of each energy that more than one of them gives."], "rates_per_second": {"about": "At 25, 100, 250 and 400 °C, for crossing one copy of that saddle from the site that its barrier counts from, by transition-state theory with no tunnelling or recrossing. Every method takes r²SCAN+rVV10's prefactors, which treat the adatom alone, on a held slab, as a quantum harmonic oscillator. The prefactors haven't been checked against measurements, and an error of 0.1 eV in a barrier changes a rate 49-fold at 25 °C and 5.6-fold at 400 °C.", "hopping, in the easiest direction": {"prefactor": "2.0e12, 2.0e12, 2.0e12, 2.0e12 (from vibrations of 1.9, 4.0 and 5.2 THz at the site, and 3.5 and 5.5 THz across the saddle)", "r²SCAN+rVV10": "8.2e4, 2.5e6, 1.2e8, 1.1e9", "PBEsol": "6.3e4, 2.0e6, 1.1e8, 9.5e8", "RPBE": "6.5e5, 1.3e7, 4.0e8, 2.7e9", "fastest_over_slowest": "10, 6.5, 3.8, 2.8"}, "exchange with a surface atom": {"prefactor": "2.0e12, 2.0e12, 2.0e12, 2.0e12 (assumed to be that for hopping in the easiest direction, so these rates may be tenfold off or more)", "r²SCAN+rVV10": "9.6e-1, 2.9e2, 1.9e5, 7.0e6", "PBEsol": "3.5e-1, 1.3e2, 1.1e5, 4.5e6", "RPBE": "3.5e2, 3.2e4, 5.5e6, 9.6e7", "fastest_over_slowest": "1.0e3, 2.5e2, 52, 22"}}, "routes_in_r²SCAN+rVV10": {"barrier for hopping, in the easiest direction": "Routes of this height span the whole plane. On the corrected potential one of them has 2 moves, of 2.8 and 2.6 Å, and advances by (5.4, 0.0) Å.", "barrier for exchange with a surface atom": "On the corrected potential the Pd atom that is pushed out ends 3.1 Å from where the adatom was."}, "sites_and_saddles_in_r²SCAN+rVV10": {"lowest site": {"place": "a long bridge (the lattice's own site)", "nearest_neighbours_A": "1 Pd at 2.46, 1 Mo at 2.49, 2 Mo at 2.78", "height_over_the_clean_slab's_outermost_atom_A": 1.69, "most_displaced_atom_of_the_slab": "Pd, by 0.24 Å", "adatom's_Bader_charge_e": -0.18, "adatom's_Hirshfeld_moment_muB": 0.0, "change_in_the_work_function_eV": -0.12, "atoms_around_the_adatom_A": "Cu 0.00 0.00 0.00; Pd 1.06 1.49 -1.66; Mo -0.96 -1.37 -1.84; Mo 1.76 -1.21 -1.79; Mo -1.73 1.25 -1.79; Mo -0.01 -0.01 -3.92"}, "saddle of the hop": {"energy_over_the_lowest_site_eV": 0.437, "place": "a short bridge", "nearest_neighbours_A": "1 Pd at 2.43, 1 Mo at 2.45", "height_over_the_clean_slab's_outermost_atom_A": 1.86, "most_displaced_atom_of_the_slab": "Pd, by 0.15 Å", "adatom's_Bader_charge_e": -0.09, "adatom's_Hirshfeld_moment_muB": 0.0, "change_in_the_work_function_eV": -0.17, "adatom's_rough_share_of_the_motion_along_the_path": 0.95, "atoms_around_the_adatom_A": "Cu 0.00 0.00 0.00; Pd 1.53 -0.04 -1.90; Mo -1.39 -0.07 -2.02; Mo 0.43 2.45 -1.97; Mo -0.42 -2.55 -1.96; Mo -2.24 2.54 -1.98; Mo 2.27 -2.66 -1.99"}, "saddle of the exchange": {"energy_over_the_lowest_site_eV": 0.729, "nearest_neighbours_A": "1 Pd at 2.41, 1 Mo at 2.52, 2 Mo at 2.61", "height_over_the_clean_slab's_outermost_atom_A": 1.39, "most_displaced_atom_of_the_slab": "Pd, by 1.77 Å, with its neighbours 1 Cu at 2.41, 2 Mo at 2.62, 1 Mo at 2.63 Å", "adatom's_Bader_charge_e": -0.26, "adatom's_Hirshfeld_moment_muB": 0.0, "change_in_the_work_function_eV": 0.02, "adatom's_rough_share_of_the_motion_along_the_path": 0.52, "atoms_around_the_adatom_A": "Cu 0.00 0.00 0.00; Pd 1.39 1.97 -0.03; Mo -1.15 -1.63 -1.54; Mo 1.58 -1.41 -1.51; Mo -1.86 1.02 -1.51; Mo -0.18 -0.26 -3.63; Mo 3.34 1.05 -1.52; Mo -0.12 3.50 -1.52"}, "end of the exchange": {"nearest_neighbours_A": "1 Pd at 2.47, 1 Mo at 2.54, 2 Mo at 2.64, 2 Mo at 2.73, 1 Mo at 2.79, 1 Mo at 2.92, 1 Mo at 2.96, 1 Mo at 2.97", "height_over_the_clean_slab's_outermost_atom_A": -0.16, "most_displaced_atom_of_the_slab": "Pd, by 2.20 Å, with its neighbours 1 Cu at 2.47, 1 Mo at 2.55, 2 Mo at 2.73 Å", "place": "in the place of the atom that it pushed out", "adatom's_Bader_charge_e": -0.34, "adatom's_Hirshfeld_moment_muB": 0.0, "change_in_the_work_function_eV": -0.16, "atoms_around_the_adatom_A": "Cu 0.00 0.00 0.00; Pd 0.98 1.39 1.80; Mo -0.80 -1.14 -2.12; Mo -2.64 0.16 0.02; Mo 1.03 -2.43 0.02; Mo -0.71 2.63 0.06; Mo 2.72 0.20 0.06; Mo 1.07 1.51 -2.09; Mo -1.69 -2.38 0.00; Mo -1.62 1.43 -2.03; Mo 1.89 -1.06 -2.03; Mo 2.05 2.89 0.03"}, "other site 1": {"energy_over_the_lowest_site_eV": 0.038, "place": "a long bridge (the lattice's own site)", "nearest_neighbours_A": "2 Mo at 2.51, 1 Pd at 2.74, 1 Mo at 2.76", "height_over_the_clean_slab's_outermost_atom_A": 1.69, "most_displaced_atom_of_the_slab": "Pd, by 0.16 Å", "adatom's_Bader_charge_e": -0.23, "adatom's_Hirshfeld_moment_muB": 0.0, "change_in_the_work_function_eV": -0.09, "atoms_around_the_adatom_A": "Cu 0.00 0.00 0.00; Mo -0.87 -1.47 -1.84; Mo 1.09 1.31 -1.84; Pd 1.84 -1.30 -1.57; Mo -1.72 1.22 -1.78; Mo 0.15 -0.11 -3.86; Pd -3.58 -1.38 -1.67; Pd 0.11 3.84 -1.67"}}, "in_the_other_searches": {"RPBE": {"lowest site": {"place": "0.2 Å from a long bridge (the lattice's own site)", "nearest_neighbours_A": "2 Mo at 2.59, 1 Mo at 2.77, 1 Pd at 2.87", "size_of_the_adatom's_moment_muB": 0.0}, "saddle of the easiest hop": {"place": "a short bridge", "nearest_neighbours_A": "1 Mo at 2.51, 1 Pd at 2.51", "size_of_the_adatom's_moment_muB": 0.0}}}, "clean_surface": {"work_function_eV": {"r²SCAN+rVV10": 4.67, "PBEsol": 4.67, "RPBE": 4.4}, "top_layer's_d_band_centre_from_the_Fermi_level_eV": {"r²SCAN+rVV10": {"Mo": -0.23, "Pd": -2.75}}}, "free_atom": {"moment_muB": {"r²SCAN+rVV10": 1.0, "PBEsol": 1.0, "RPBE": 1.0}}, "run_times": ["r²SCAN+rVV10 relaxation of a bulk metal in the DFT code (1 atoms): 9 s on 8 vCPUs (AMD EPYC).", "r²SCAN+rVV10 relaxation of a clean slab (64 atoms): 507 s on 16 vCPUs (AMD EPYC).", "search for sites and paths on the learned potential PET-MAD-S v1.6.0 (65 atoms): 304 s on 8 vCPUs (Intel Xeon).", "r²SCAN+rVV10 single points that steer the search in the DFT code, 5 runs (65 atoms): 46 to 347 s each on 16 vCPUs (AMD EPYC, Intel Xeon, Intel Xeon 6975P-C).", "search for sites and paths on the learned potential PET-MAD-S v1.6.0, corrected to the DFT points so far, 6 runs (65 atoms): 270 to 394 s each on 8 vCPUs (AMD EPYC, Intel Xeon).", "r²SCAN+rVV10 points that settle a minimum, and its search for lower states, in the DFT code, 3 runs (65 atoms): 575 to 2,116 s each on 16 vCPUs (AMD EPYC, Intel Xeon).", "r²SCAN+rVV10 points that settle a saddle, and its search for lower states, in the DFT code, 3 runs (65 atoms): 883 to 1,106 s each on 16 vCPUs (Intel Xeon, Intel Xeon 6975P-C).", "r²SCAN+rVV10 single point of a clean slab, with the search for lower states, in the DFT code (64 atoms): 923 s on 16 vCPUs (Intel Xeon).", "r²SCAN+rVV10 states of a free atom in the DFT code (1 atoms): 31 s on 8 vCPUs (AMD EPYC).", "r²SCAN+rVV10 single points for the adatom's vibrations in the DFT code, 2 runs (65 atoms): 325 to 415 s each on 16 vCPUs (Intel Xeon, Intel Xeon 6975P-C).", "PBEsol relaxation of a bulk metal in the DFT code (1 atoms): 7 s on 8 vCPUs (AMD EPYC).", "PBEsol relaxation of a clean slab, 2 runs (64 atoms): 37 to 362 s each on 16 vCPUs (AMD EPYC).", "PBEsol single point of a clean slab, with the search for lower states, in the DFT code (64 atoms): 513 s on 16 vCPUs (Intel Xeon).", "PBEsol states of a free atom in the DFT code (1 atoms): 11 s on 8 vCPUs (AMD EPYC).", "PBEsol points that settle a minimum, and its search for lower states, in the DFT code, 2 runs (65 atoms): 381 to 451 s each on 16 vCPUs (AMD EPYC 9755, Intel Xeon).", "PBEsol points that settle a saddle, and its search for lower states, in the DFT code, 3 runs (65 atoms): 241 to 359 s each on 16 vCPUs (AMD EPYC, Intel Xeon).", "RPBE relaxation of a bulk metal in the DFT code (1 atoms): 7 s on 8 vCPUs (AMD EPYC).", "RPBE relaxation of a clean slab, 2 runs (64 atoms): 53 to 408 s each on 16 vCPUs (AMD EPYC, Intel Xeon).", "RPBE single point of a clean slab, with the search for lower states, in the DFT code (64 atoms): 373 s on 16 vCPUs (AMD EPYC).", "RPBE states of a free atom in the DFT code (1 atoms): 11 s on 8 vCPUs (AMD EPYC).", "RPBE points that settle a minimum, and its search for lower states, in the DFT code, 3 runs (65 atoms): 336 to 538 s each on 16 vCPUs (AMD EPYC 9755, Intel Xeon).", "RPBE points that settle a saddle, and its search for lower states, in the DFT code, 3 runs (65 atoms): 400 to 1,534 s each on 16 vCPUs (Intel Xeon).", "RPBE single points that steer the search in the DFT code, 3 runs (65 atoms): 42 to 196 s each on 16 vCPUs (Intel Xeon, Intel Xeon 6975P-C)."]}